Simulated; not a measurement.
{"material": "A free film of polar orthorhombic (Pca2₁) ZrO2 with (100) faces, 6 layers of cations thick, in a 1×2 cell, at its crystal's own lattice, bare, doped with 1 × (2 Al for Zr and 1 O vacancy) in the cell", "series": ["A free film of ZrO2, 6 layers of cations thick, with 4 in each, at its crystal's own lattice, doped with 1 × (2 Al for Zr and 1 O vacancy) in the cell. What changes is the phase and its face.", "A free film of a compound in the phase polar orthorhombic (Pca2₁) with (100) faces, 6 layers of cations thick, in a 1×2 cell, at its crystal's own lattice, bare, doped with 1 × (2 Al for the host's cation and 1 O vacancy) in the cell. What changes is the compound.", "A free film of polar orthorhombic (Pca2₁) ZrO2 with (100) faces, 6 layers of cations thick, in a 1×2 cell, at its crystal's own lattice, bare, doped with 1 × (a dopant's neutral group) in the cell. What changes is the dopant."], "method": "Plane-wave PAW DFT in VASP 6.6.1, with static nuclei and a 600 eV cutoff, on a neutral periodic film of Zr22Al2O47 with 14 Å of vacuum and a dipole correction. It was cut from the crystal's r²SCAN+rVV10 structure (indexed on a cell of 5.273, 5.062 and 5.085 Å at 90.0°, 90.0° and 90.0°), with a face of 5.062 × 10.169 Å at 90.0°. Energies are on a 2×1 k-mesh that is shifted off Γ. Levels are on a 2×1 one with Γ, which can miss a band's edge, and so are HSE06's energies, as differences from r²SCAN+rVV10's. One-shot HSE06 is HSE06's energy and levels on r²SCAN+rVV10's orbitals, without self-consistency. There is no vibrational energy, substrate or electrode. The cell has 24 cation sites, 4 in each layer, so the dopants aren't dilute. At each depth the learned potential PET-MAD, with an electrostatic term of ours, searched their sites and surroundings, from the undoped film's r²SCAN+rVV10 structure. The dopants stay in the named layers of cations, or for an anion beside them, and anything that only balances their charge may lie about a layer further. The middle is only 2 layers under a face's, so it isn't the bulk. It is both central layers, which dopants may share, so the sign of the vacuum's step there can depend on which the search took. r²SCAN+rVV10 relaxed the lowest few, with every atom free and steps from PET-MAD, and the other functionals' values are single points on the lowest that keeps the phase, or failing that the lowest. For the solution energy the undoped film takes up 2 cations of corundum and gives off 2 cations of monoclinic ZrO2. By our own mark, a doped film keeps its phase if the bonds of the half of its cations that lie furthest from the dopants are, as vectors, within 0.16 Å of the undoped film's on average.", "known_errors": ["r²SCAN+rVV10's segregation energies, against 4 estimated from annealed surfaces (Y in ZrO2 and Al2O3, Ca in MgO and Mg in Al2O3): 143% off on average (our mark is 50%), and 3 are too large in size; 4 of 4 have the right sign. This missed our marks. Their trends across dopants, and the solution energies, are unchecked.", "The crystals' ionisation energies in HSE06, one-shot or self-consistent, against 9 from photoemission on oxides and GaN: 7% off on average (our mark is 10%), and 3 are too large in size; the changes between them are 71% off (mark 50%), and 24 of 27 go the right way. This missed our marks.", "A search with twice the effort, from another seed, found a lower form, by over 0.05 eV a cell, in 3 of 35 of the dopants' depths that keep their phase. The largest gain was 1.05 eV a cell, or 70% of their mean solution energy.", "In PBEsol, Quantum ESPRESSO's energies for each area differ from VASP's by 1.1% on average, in 82 of our bare films.", "On average over the 319 of our bare ZrO2 films that had both, one-shot HSE06 differs from self-consistent HSE06 by 0.2% in the energy for each area, +0.05 eV (+0.6%) in the ionisation energy and +0.12 eV (+2.4%) in the gap.", "A dopant's own empty level may be further off. One-shot gaps are wider than self-consistent ones by 10% in TiO2, 32% in CeO2, and within 5% of them in our other compounds that had both.", "A doped film often has several nearly tied forms, and which is lowest can change the vacuum's step by 1 eV, or as much as its whole size."], "doubts": ["Some of these results are doubtful; see the notes after them."], "thickness_at_the_crystal's_density_nm": 1.58, "segregation_energy_eV_per_Al": {"about": "The film's energy with the dopants there, over that with them in its middle.", "in the top layer": {"r²SCAN+rVV10": -0.675, "r²SCAN": -0.558, "PBEsol": -0.596, "LDA": -0.754, "one-shot HSE06": -0.493, "methods_agree_on_the_sign": "yes"}, "in the second layer": {"r²SCAN+rVV10": 0.052, "r²SCAN": 0.122, "PBEsol": 0.102, "LDA": 0.024, "one-shot HSE06": 0.205, "methods_agree_on_the_sign": "too close to tell"}}, "about_the_edges": "Against the vacuum beside each face. The film's own edges are its last filled and first empty levels, wherever in the film they lie.", "the_undoped_film's_own_edges_eV": {"r²SCAN+rVV10": {"top": {"ionisation_energy": 7.57, "electron_affinity": 3.57}, "bottom": {"ionisation_energy": 7.57, "electron_affinity": 3.57}, "gap": 4.01}, "one-shot HSE06": {"top": {"ionisation_energy": 8.34, "electron_affinity": 3.12}, "bottom": {"ionisation_energy": 8.34, "electron_affinity": 3.12}, "gap": 5.21}}, "about_the_sites": "Coordinations are Hoppe's effective ones, with their weighted bond lengths, and charges are Bader's. A vacancy's place is the undoped film's O site that is left over when the others are paired with the doped film's anions. Those often move so that two or more sites share the vacancy, and another of them, a few Å away, could then as well have been given.", "with_the_dopants": {"in the top layer": {"search": "PET-MAD relaxed 810 starts, of which 195 left the phase, and r²SCAN+rVV10 relaxed 2. Of PET-MAD's starts, 14 came from the forms that like dopants or hosts take. The others ended +0.29 eV from this one.", "r²SCAN+rVV10_change_in_the_bonds_far_from_them_A": 0.01, "that_change_in_each_layer_from_the_top_A": [0.68, 0.18, 0.06, 0.02, 0.01, 0.01], "solution_energy_eV_per_Al": {"r²SCAN+rVV10": 0.11, "r²SCAN": 0.082, "PBEsol": 0.049, "LDA": 0.074, "one-shot HSE06": 0.026, "methods_agree_on_the_sign": "too close to tell"}, "change_from_the_undoped_film_in_the_top's_vacuum_over_the_bottom's_eV": {"r²SCAN+rVV10": 0.52, "r²SCAN": 0.52, "PBEsol": 0.47, "LDA": 0.47}, "the_film's_own_edges_eV": {"r²SCAN+rVV10": {"top": {"ionisation_energy": 7.9, "electron_affinity": 4.09}, "bottom": {"ionisation_energy": 7.37, "electron_affinity": 3.57}, "gap": 3.81}, "one-shot HSE06": {"top": {"ionisation_energy": 8.71, "electron_affinity": 3.64}, "bottom": {"ionisation_energy": 8.18, "electron_affinity": 3.12}, "gap": 5.06}}, "r²SCAN+rVV10_sites": [{"what": "Al", "depth_under_the_top_layer_A": 0.42, "coordination": 4.8, "bond_A": 1.871, "bader_charge_e": 2.5}, {"what": "Al", "depth_under_the_top_layer_A": 0.08, "distances_to_those_before_A": [3.56], "coordination": 3.9, "bond_A": 1.775, "bader_charge_e": 2.47}, {"what": "O vacancy", "depth_under_the_top_layer_A": -1.21, "distances_to_those_before_A": [2.58, 3.21]}]}, "in the second layer": {"search": "PET-MAD relaxed 826 starts, of which 414 left the phase, and r²SCAN+rVV10 relaxed 5. Of PET-MAD's starts, 13 came from the forms that like dopants or hosts take. The others ended -0.32 (out of the phase), -0.18 (out of the phase), +0.00 and +0.01 eV from this one.", "r²SCAN+rVV10_change_in_the_bonds_far_from_them_A": 0.03, "that_change_in_each_layer_from_the_top_A": [0.6, 0.67, 0.12, 0.04, 0.03, 0.02], "solution_energy_eV_per_Al": {"r²SCAN+rVV10": 0.837, "r²SCAN": 0.762, "PBEsol": 0.748, "LDA": 0.852, "one-shot HSE06": 0.724, "methods_agree_on_the_sign": "yes"}, "change_from_the_undoped_film_in_the_top's_vacuum_over_the_bottom's_eV": {"r²SCAN+rVV10": -0.11, "r²SCAN": -0.12, "PBEsol": -0.11, "LDA": -0.1}, "the_film's_own_edges_eV": {"r²SCAN+rVV10": {"top": {"ionisation_energy": 7.42, "electron_affinity": 3.47}, "bottom": {"ionisation_energy": 7.53, "electron_affinity": 3.58}, "gap": 3.95}, "one-shot HSE06": {"top": {"ionisation_energy": 8.19, "electron_affinity": 3.03}, "bottom": {"ionisation_energy": 8.29, "electron_affinity": 3.13}, "gap": 5.16}}, "r²SCAN+rVV10_sites": [{"what": "Al", "depth_under_the_top_layer_A": 2.99, "coordination": 4.0, "bond_A": 1.77, "bader_charge_e": 2.47}, {"what": "Al", "depth_under_the_top_layer_A": 2.61, "distances_to_those_before_A": [4.65], "coordination": 4.0, "bond_A": 1.796, "bader_charge_e": 2.49}, {"what": "O vacancy", "depth_under_the_top_layer_A": 1.47, "distances_to_those_before_A": [2.99, 4.15]}]}, "in the middle": {"search": "PET-MAD relaxed 697 starts, of which 655 left the phase, and r²SCAN+rVV10 relaxed 6. Of PET-MAD's starts, 15 came from the forms that like dopants or hosts take. The others ended +0.70 (out of the phase), +0.73 (out of the phase), +0.78 (out of the phase), +0.78 (out of the phase) and +1.01 (out of the phase) eV from this one.", "r²SCAN+rVV10_change_in_the_bonds_far_from_them_A": 0.37, "that_change_in_each_layer_from_the_top_A": [0.34, 0.36, 0.63, 0.69, 0.41, 0.28], "solution_energy_eV_per_Al": {"r²SCAN+rVV10": 0.785, "r²SCAN": 0.639, "PBEsol": 0.645, "LDA": 0.828, "one-shot HSE06": 0.519, "methods_agree_on_the_sign": "yes"}, "change_from_the_undoped_film_in_the_top's_vacuum_over_the_bottom's_eV": {"r²SCAN+rVV10": -0.24, "r²SCAN": -0.24, "PBEsol": -0.22, "LDA": -0.22}, "the_film's_own_edges_eV": {"r²SCAN+rVV10": {"top": {"ionisation_energy": 7.35, "electron_affinity": 3.5}, "bottom": {"ionisation_energy": 7.59, "electron_affinity": 3.74}, "gap": 3.85}, "one-shot HSE06": {"top": {"ionisation_energy": 8.12, "electron_affinity": 3.06}, "bottom": {"ionisation_energy": 8.36, "electron_affinity": 3.3}, "gap": 5.06}}, "r²SCAN+rVV10_sites": [{"what": "Al", "depth_under_the_top_layer_A": 8.0, "coordination": 4.0, "bond_A": 1.786, "bader_charge_e": 2.49}, {"what": "Al", "depth_under_the_top_layer_A": 5.37, "distances_to_those_before_A": [3.31], "coordination": 4.0, "bond_A": 1.781, "bader_charge_e": 2.48}, {"what": "O vacancy", "depth_under_the_top_layer_A": 6.46, "distances_to_those_before_A": [2.12, 2.38]}]}}, "r²SCAN+rVV10_structure_with_the_dopants_in_the_top_layer": {"cell_A": [[5.062, 0.0, 0.0], [0.0, 10.169, 0.0], [0.0, 0.0, 29.4]], "fractional_positions": {"O": "0.4224 0.0333 0.7616; 0.9058 0.7893 0.7554; 0.9769 0.2968 0.7474; 0.9185 0.0406 0.7006; 0.9825 0.5438 0.6998; 0.3934 0.7644 0.6959; 0.5137 0.2573 0.6882; 0.5520 0.4851 0.6708; 0.4462 0.0080 0.6704; 0.9238 0.7858 0.6643; 0.9921 0.2829 0.6602; 0.0831 0.5380 0.6093; 0.0440 0.0352 0.6075; 0.5191 0.7464 0.5983; 0.5522 0.2468 0.5946; 0.5219 0.9951 0.5837; 0.5502 0.4979 0.5817; 0.0416 0.7817 0.5731; 0.0783 0.2938 0.5695; 0.9461 0.0412 0.5185; 0.9548 0.5396 0.5184; 0.4770 0.7474 0.5065; 0.4784 0.2449 0.5043; 0.4742 0.9960 0.4932; 0.4811 0.4961 0.4927; 0.9511 0.7909 0.4814; 0.9525 0.2889 0.4795; 0.0623 0.5383 0.4280; 0.0613 0.0381 0.4278; 0.5351 0.7455 0.4164; 0.5388 0.2454 0.4151; 0.5339 0.9949 0.4017; 0.5348 0.4948 0.4013; 0.0586 0.7852 0.3910; 0.0635 0.2868 0.3900; 0.9662 0.5286 0.3364; 0.9655 0.0283 0.3364; 0.4879 0.7445 0.3278; 0.4885 0.2442 0.3271; 0.4891 0.9934 0.3074; 0.4900 0.4931 0.3072; 0.9703 0.7721 0.3007; 0.9708 0.2718 0.3001; 0.0090 0.0047 0.2439; 0.0094 0.5052 0.2439; 0.5006 0.7416 0.2390; 0.5006 0.2413 0.2384", "Zr": "0.6441 0.9072 0.7274; 0.2132 0.1605 0.7241; 0.7363 0.1194 0.6409; 0.7588 0.6183 0.6361; 0.2533 0.8710 0.6313; 0.3064 0.3744 0.6303; 0.2731 0.6197 0.5493; 0.2664 0.1215 0.5492; 0.7390 0.8729 0.5408; 0.7522 0.3670 0.5384; 0.7475 0.6211 0.4593; 0.7412 0.1189 0.4586; 0.2693 0.8694 0.4496; 0.2748 0.3692 0.4491; 0.2671 0.6202 0.3682; 0.2674 0.1205 0.3678; 0.7466 0.8690 0.3595; 0.7470 0.3687 0.3591; 0.7505 0.6227 0.2754; 0.7495 0.1226 0.2752; 0.2630 0.8675 0.2706; 0.2640 0.3674 0.2703", "Al": "0.0803 0.7036 0.7144; 0.8083 0.3826 0.7031"}}, "notes_on_the_results": {"doubts": ["The film with the dopants in the second layer is only metastable. Another, in which the bonds far from them change by 0.38 Å, lies 0.32 eV a cell lower in r²SCAN+rVV10. No barrier towards the lower film was calculated, so this one may only rest on a shoulder on the way there.", "PET-MAD hasn't shown that the film with the dopants in the second layer returns to its phase with the host's own atoms put back, so its values may include a lasting rearrangement of the host.", "No film that was relaxed with the dopants in the middle keeps its phase: the bonds far from them change by 0.37 Å. So the values there, and the segregation energies that count from them, include that rearrangement of the film, and depend on the search.", "The undoped film may have such a lower form too, whether or not its own record has found one, so this doesn't show that the dopants cause it."]}, "run_times": ["a crystal's r²SCAN+rVV10 relaxation in VASP, with steps from PET-MAD, 10 runs (12 to 24 atoms): 274 to 1,537 s each on 16 vCPUs (AMD EPYC, Intel Xeon).", "a search of the faces with the learned potential PET-MAD, 4 runs (36 to 72 atoms): 157 to 364 s each on 16 vCPUs (AMD EPYC, Intel Xeon).", "a film's r²SCAN+rVV10 relaxation in VASP, with steps from PET-MAD, 21 runs (36 to 72 atoms): 632 to 2,446 s each on 16 vCPUs (AMD EPYC, Intel Xeon).", "a crystal's r²SCAN+rVV10 relaxation in VASP, with steps from PET-MAD, 3 runs (10 to 12 atoms): 330 to 446 s each on 8 vCPUs (AMD EPYC, Intel Xeon).", "a search of the dopants' sites with the learned potential PET-MAD, 12 runs (71 atoms): 283 to 804 s each on 32 vCPUs (AMD EPYC, Intel Xeon).", "a search of the dopants' sites with the learned potential PET-MAD, 8 runs (71 atoms): 31 to 143 s each on 8 vCPUs (AMD EPYC, Intel Xeon).", "a film's single points in VASP, in r²SCAN+rVV10, r²SCAN, PBEsol and the LDA, with Bader's charges by critic2, 4 runs (71 to 72 atoms): 1,597 to 1,972 s each on 16 vCPUs (AMD EPYC).", "a film's one-shot HSE06 single point in VASP, after one in r²SCAN+rVV10, 4 runs (71 to 72 atoms): 1,170 to 1,370 s each on 16 vCPUs (AMD EPYC).", "a crystal's single points in VASP, in r²SCAN+rVV10, r²SCAN, PBEsol and the LDA, with Bader's charges by critic2, 2 runs (10 to 24 atoms): 283 to 497 s each on 8 vCPUs (AMD EPYC).", "a crystal's one-shot HSE06 single point in VASP, after one in r²SCAN+rVV10 (24 atoms): 267 s on 16 vCPUs (AMD EPYC).", "a crystal's one-shot HSE06 single point in VASP, after one in r²SCAN+rVV10, 2 runs (10 to 12 atoms): 153 to 197 s each on 8 vCPUs (AMD EPYC).", "a crystal's single points in VASP, in r²SCAN+rVV10, r²SCAN, PBEsol and the LDA, with Bader's charges by critic2 (12 atoms): 179 s on 16 vCPUs (AMD EPYC)."]}